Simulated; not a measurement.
{"formula": "GeSiAsP", "space_group": "P3m1", "property": "dielectric response", "method": {"name": "r²SCAN perturbation theory for the field, and r²SCAN+rVV10 finite displacements for the vibrations, at 0 K", "program": "dft", "known_error": "In our tests against measurements, in r²SCAN, electronic permittivities of main-group and closed-shell compounds were typically 4% too high (65 crystals), and static ones under 20 were 4% off (85, mostly measured at room temperature)."}, "notes": ["In our tests on crystals that have gaps under 1.5 eV and no Pb or Bi, the electronic permittivity was up to 40% off.", "The indices and the reflectance, at normal incidence, hold well below the gap and above the vibrations, and the polarisability is by Clausius and Mossotti's relation. A single permittivity is a mean over directions, and the single index and the reflectance follow from the mean electronic permittivity. The principal indices are listed lowest first, and the birefringence is their spread.", "Tensors have x along a and y in the plane of a and b, and a Born tensor is that of the atom at its site's listed position, with a row for each direction of the field.", "The listed frequencies are harmonic, at Γ and transverse, with each degenerate set given once. Stability away from Γ wasn't calculated.", "The static permittivity is for a cell that keeps its shape, so it leaves out any part from a piezoelectric strain."], "caution": "Some of these results are doubtful; see the notes after them.", "structure": {"cell": {"a": 3.648, "c": 7.765}, "sites": [["Ge", "1a", 0, 0, 0], ["Si", "1a", 0, 0, 0.3059], ["As", "1b", "1/3", "2/3", 0.8506], ["P", "1c", "2/3", "1/3", 0.4272]], "relaxed_in": "r²SCAN+rVV10", "starting_structure": "a calculated one from the Alexandria database"}, "values": {"static_permittivity": 10.5, "electronic_permittivity": 9.88, "ionic_permittivity": 0.66, "refractive_index": 3.14, "principal_refractive_indices": [2.769, 3.314, 3.314], "birefringence": 0.545, "reflectance_below_the_gap": 0.268, "electronic_polarisability_Å3_per_formula_unit": 16.0, "static_permittivity_tensor": [[11.9, 0, 0], [0, 11.9, 0], [0, 0, 7.74]], "electronic_permittivity_tensor": [[11.0, 0, 0], [0, 11.0, 0], [0, 0, 7.67]], "born_charges_e": [{"site": "Ge", "mean": 0.92, "tensor": [[1.35, 0, 0], [0, 1.35, 0], [0, 0, 0.06]]}, {"site": "Si", "mean": 1.41, "tensor": [[1.78, 0, 0], [0, 1.78, 0], [0, 0, 0.67]]}, {"site": "As", "mean": -0.88, "tensor": [[-1.24, 0, 0], [0, -1.24, 0], [0, 0, -0.17]]}, {"site": "P", "mean": -1.44, "tensor": [[-1.89, 0, 0], [0, -1.89, 0], [0, 0, -0.55]]}], "infrared_active_frequencies_cm-1": [88, 190, 280, 307, 453, 472], "permittivity_that_each_adds": [0.02, 0.0, 0.21, 0.01, 0.4, 0.02], "other_optical_frequencies_cm-1": [], "highest_polar_longitudinal_frequency_cm-1": 473}, "ground_state": {"method": "r²SCAN+rVV10", "program": "dft", "energy_above_hull_meV_per_atom": 53, "magnetic_order": "none"}, "notes_on_the_results": {"notes": ["The least direct gap is only 1.40 eV in r²SCAN+rVV10, whose gaps are usually too narrow, so the electronic permittivity and the figures that grow with it may be too large. In our tests r²SCAN's ε∞ was 7% above measurement in GaAs, but 29% in Cu₂O, whose band edge has d states.", "Of the 0.66 that the ions add to the mean permittivity, 0.40 comes from the vibration at 453 cm⁻¹ (kinetic energy 53% Si and 47% P) and 0.21 from that at 280 cm⁻¹ (52% Ge and 48% As). The polar vibrations' mean frequency, weighted by what each adds and taken over inverse squares, is 364 cm⁻¹. That leaves out those under 280 cm⁻¹, which together add only 0.02.", "The lowest optical vibration's kinetic energy is 38% P, 33% Si, 16% As and 13% Ge, and the highest one's 71% Si and 22% P.", "The remaining notes are on the crystal's structure and ground state.", "In r²SCAN+rVV10, a gap as narrow as this crystal's is often half the real one, or less."]}, "run_times": {"this_property": ["r²SCAN+rVV10 finite-difference Γ-point phonons with their ground state (4 atoms, 243 k-points): 19 s on 16 vCPUs (Intel Xeon).", "r²SCAN DFPT permittivity and Born charges with their ground state (4 atoms, 243 k-points, further k-points of its own for the field's response): 2.1 min on 4 vCPUs (Intel Xeon).", "Together these used 13 vCPU-minutes."]}}